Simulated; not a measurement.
{"formula": "LiCa7Ge3H3", "space_group": "Pnma", "property": "point defect", "of": {"defect": "Na on Ca's site", "site": ["Ca", "8d", 0.0892, 0.1101, 0.945]}, "method": {"name": "HSE06 supercell at one k-point, with the atoms held where r²SCAN left them after a search in PBEsol, and corrected for its size", "program": "VASP 6.6.1, with our DFT code for the band gap and the permittivities, and pydefect 0.10.1 for the correction"}, "notes": ["Only the nearest neighbours are listed, so longer bonds may be left out."], "caution": "Some of these results are doubtful; see the notes after them.", "structure": {"cell": {"a": 9.822, "b": 13.714, "c": 8.727}, "sites": [["Li", "4c", 0.135, 0.25, 0.2443], ["Ca", "4c", 0.3838, 0.25, 0.8047], ["Ca", "8d", 0.0892, 0.1101, 0.945], ["Ca", "8d", 0.1135, 0.6105, 0.6698], ["Ca", "8d", 0.1847, 0.119, 0.5457], ["Ge", "4c", 0.3929, 0.25, 0.4235], ["Ge", "8d", 0.1317, 0.5251, 0.2875], ["H", "4c", 0.0234, 0.25, 0.4597], ["H", "4c", 0.1334, 0.25, 0.748], ["H", "4c", 0.2479, 0.25, 0.0408]], "relaxed_in": "r²SCAN", "starting_structure": "a calculated one from the Materials Project"}, "values": {"host_band_gap_eV": 1.24, "stable_charges": [0, -1], "transition_levels": [{"charges": "0/-1", "above_valence_band_eV": null, "below_conduction_band_eV": null}]}, "ground_state": {"method": "r²SCAN", "program": "our DFT code", "energy_above_hull_meV_per_atom": 0, "magnetic_order": "none"}, "notes_on_the_results": {"notes": ["Charges from +1 to −1 were calculated, in a supercell of 112 atoms whose images lie 13.1 Å apart. There, at one mean-value k-point, away from Γ, VASP relaxed twelve defect structures with PBEsol, and then, with r²SCAN, the best at each charge that the defect held. A relaxation stops, often at its first step in the second functional, once it is predicted to gain under 4 meV more in the first or 8 meV in the second, and that gain is counted. One that runs out of steps may have up to 50 meV left. The size correction (after Kumagai and Oba) uses a static permittivity of 21 to 31 by axis. Of three sites it is on the one that is lowest at a charge of −1, by 0.05 and 0.11 eV in PBEsol. Its other charges were started only there, and on another site its levels may differ. Of the four sites that Ca has, only three were calculated.", "VASP then ran HSE06 on three of the defect's structures and on the perfect cell, with the atoms held. Those are the states that were stable in r²SCAN or might become so, and the hybrid hasn't tested any other charge. The valence-band top is the perfect cell's highest level, moved by r²SCAN's step from its k-point to the true top, and the gap of 1.2 eV is HSE06's by our DFT code.", "A carrier is widely spread in the hybrid. In so small a cell its exchange with itself and the size correction then make its level too deep, so that isn't settled. In our tests such acceptors came out 0.15 to 0.35 eV deeper than measured.", "As the Fermi level rises through the gap, the defect's charge goes from 0 to −1. (0/−1) isn't settled, and came out 0.29 eV above the valence-band top and 0.95 eV below the conduction-band bottom. No positive state was found to be stable in the gap (though the crossing (+1/0) lies only 0.42 eV inside the valence band).", "Counting from the valence-band top, the study from r²SCAN's energies, in the same gap, has (0/−1) at 0.15 eV.", "At a charge of −1, it has 2 H at 2.82 to 2.91 Å, 4 Ge at 2.99 to 3.68 Å and 1 Li at 3.30 Å, where Ca had 2 H at 2.61 Å, 4 Ge at 2.95 to 3.54 Å and 1 Li at 3.27 Å. At a charge of 0, with one unpaired electron and 55% of the atoms' spin on two Ge, it has 2 H at 2.80 to 2.88 Å, 4 Ge at 3.00 to 3.66 Å and 1 Li at 3.31 Å, where Ca had 2 H at 2.61 Å, 4 Ge at 2.95 to 3.54 Å and 1 Li at 3.27 Å.", "At a charge of 0 a carrier has a wide orbital, which in so small a cell gains up to 0.06 eV too much by exchange with itself, so it may be bound that much less.", "Not every starting structure settled in the search for a distortion that traps a hole at a charge of −1, so a lower state at a charge of 0 may have been missed.", "The remaining notes are on the crystal's structure and ground state.", "At its size, the gap in r²SCAN is typically 20 to 40% too narrow, by our tests, and can be under half the real one."], "on_the_method": {"known_error": "Only two deep acceptors' levels were checked, which were 0.06 and 0.13 eV deeper than measured."}}, "run_times": {"this_property": ["Our DFT code, r²SCAN single point (56 atoms, 8 k-points): 48 s on 4 vCPUs (Intel Xeon).", "Our DFT code, HSE06 single point with band energies (56 atoms, 4 k-points, bands at 1 k-point): 3.8 min on 32 vCPUs (Intel Xeon).", "Our DFT code, r²SCAN single point with band energies (56 atoms, 24 k-points, bands at 4 k-points): 18 s on 16 vCPUs (AMD EPYC).", "Our DFT code, r²SCAN DFPT Γ-point phonons, permittivity and Born charges with their ground state (56 atoms, 24 k-points, further k-points of its own for the field's response): 9.5 min on 16 vCPUs (AMD EPYC).", "pydefect, finite-size charge corrections, 14 runs: 2 to 4 s each on 4 vCPUs, summing to 32 s.", "Its runs, timed or not, include those on the perfect crystal, and the semilocal search for the defect's structures."]}}